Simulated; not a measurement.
{"formula": "Mg5Au6", "space_group": "Immm", "property": "relaxed structure and formation energy", "method": {"name": "r²SCAN", "program": "dft", "known_error": "On alloys and other crystals with few anions or none in our tests, it missed measured formation enthalpies by 0.05 eV per atom and volumes by 1.5% on average. Its competing phases and elements may have used any of our builds. Put on one zero, their energies agreed within 0.13 meV per atom in nine of ten, but about one magnetic run in fifty ended in another state."}, "notes": ["A learned potential took the relaxation's first steps, and DFT finished it. No distortion of lower symmetry was looked for, except any that an order of spins or orbitals brings, so the crystal may be unstable against one.", "The values with spin–orbit coupling rest on a further run, with no atom moved. All the others leave it out.", "The hull is built from a list of measured and predicted phases of these elements, in the same method. Most of those were relaxed by a learned potential and then loosely by DFT, which in a few left the potential's cell as it was.", "In our tests the cohesive energies of 22 transition metals missed by 0.4 eV per atom on average, and a compound carries its elements' errors in proportion.", "The states at the Fermi level are averaged over about 0.1 eV.", "A label such as Mg1 counts that element's sites, in the structure's order.", "The formation energy is relative to hcp Mg and fcc Au."], "values": {"formation_energy_eV_per_atom": -0.517, "energy_above_hull_meV_per_atom": 58, "cohesive_energy_eV_per_atom": 3.16, "band_gap_eV": 0.0, "states_at_fermi_level_per_eV_per_atom": 0.27, "unenhanced_sommerfeld_coefficient_mJ_per_K2_per_mol_of_atoms": 0.64, "density_g_per_cm3": 10.87, "volume_Å3_per_atom": 18.1, "magnetic_order": "none", "formation_energy_with_spin_orbit_eV_per_atom": -0.519, "band_gap_with_spin_orbit_eV": 0.0, "states_at_fermi_level_with_spin_orbit_per_eV_per_atom": 0.28, "dimensions_of_bonding": 3, "is_polar": false, "nearest_neighbours_Å": {"Mg–Au": 2.7}, "neighbours": {"Mg1": "8 Au (4 at 2.70 and 4 at 2.87 Å) and 4 Mg at 3.19 Å [distorted cuboctahedron]", "Mg2": "8 Au (4 at 2.74 and 4 at 2.86 Å) and 4 Mg (2 at 3.12 and 2 at 3.21 Å) [distorted anticuboctahedron]", "Mg3": "8 Au (2 at 2.81, 4 at 2.88 and 2 at 2.90 Å) and 6 Mg (2 at 3.12, 2 at 3.19 and 2 at 3.21 Å)", "Au1": "6 Mg (2 at 2.81, 2 at 2.86 and 2 at 2.87 Å) and 5 Au (1 at 2.94 and 4 at 3.09 Å)", "Au2": "7 Mg at 2.70 to 2.90 Å and 3 Au (1 at 2.92 and 2 at 3.09 Å)"}, "lowest_mixture_of_other_formulas": [{"formula": "MgAu", "space_group": "Pm-3m", "share_of_atoms": 0.545, "formation_energy_eV_per_atom": -0.61, "structure_is_from": "the Materials Project"}, {"formula": "Mg2Au3", "space_group": "I4/mmm", "share_of_atoms": 0.455, "formation_energy_eV_per_atom": -0.533, "structure_is_from": "Alexandria"}], "energy_above_that_mixture_meV_per_atom": 58}, "structure": {"cell": {"a": 4.578, "b": 6.404, "c": 13.578}, "sites": [["Mg", "2a", 0, 0, 0], ["Mg", "4i", 0, 0, 0.3192], ["Mg", "4j", 0.5, 0, 0.1634], ["Au", "4h", 0, 0.2293, 0.5], ["Au", "8l", 0, 0.2717, 0.1524]], "relaxed_in": "r²SCAN", "before_relaxation": {"source": "a calculated one from the Alexandria database", "space_group": "C2/m", "cell": {"a": 14.375, "b": 6.462, "c": 4.646, "beta": 107.75}, "sites": [["Mg", "2a", 0, 0, 0], ["Mg", "4i", 0.1643, 0, 0.6671], ["Mg", "4i", 0.3218, 0, 0.3176], ["Au", "4h", 0, 0.2683, 0.5], ["Au", "8j", 0.154, 0.2691, 0.1587]]}}, "notes_on_the_results": {"notes": ["The crystal's relaxation began in space group C2/m with 11 atoms in the primitive cell, and ended within 0.03 Å of the higher symmetry of space group Immm.", "No other structure of this formula was found to lie lower.", "No lower state came from starting with parallel spins."]}, "run_times": {"relaxation_and_ground_state": ["The learned potential PET-MAD, first guess at the structure, which DFT may not use (11 atoms): 12 s on 4 vCPUs (Intel Xeon).", "r²SCAN single point, 5 runs (11 atoms): from 9 s (48 k-points, spin-polarised) to 29 s (480 k-points) on 4 vCPUs (Intel Xeon 6975P-C), summing to 90 s.", "r²SCAN relaxation (11 atoms, 192 k-points, 7 steps): 51 s on 4 vCPUs (AMD EPYC).", "r²SCAN single point with band energies (11 atoms, 240 k-points, bands at 193 k-points): 42 s on 4 vCPUs (Intel Xeon 6975P-C).", "r²SCAN single point with density of states (11 atoms, 135 k-points, 1,080-point k-mesh for the density of states): 24 s on 4 vCPUs (Intel Xeon 6975P-C).", "r²SCAN+SOC single point with density of states (11 atoms, 135 k-points, 1,080-point k-mesh for the density of states): 4 s on one H100 GPU.", "Together these used 15 vCPU-minutes and 4 s of an H100."]}}